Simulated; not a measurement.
{"formula": "CuCo2(AsO4)2", "space_group": "P-1", "property": "magnetic ordering temperature, exchange couplings and magnons", "method": {"name": "r²SCAN+U (U = 3 eV on Cu and 2.3 eV on Co) fit to collinear orders' energies, with a classical Monte Carlo", "program": "The DFT code and UppASD 6.0.2", "known_error": "On oxides and fluorides with a U it was mostly too low, and came within a quarter of the measured ordering temperature for 7 of 9 in our first test but only 1 of 11 in a second, where it gave 0.1 to 2 times the measured one, and it was far too high for a ferromagnetic iodide."}, "notes": ["The couplings are from the energies of collinear orders, with the relaxed crystal held. 47 runs were made, in cells of up to 26 atoms. The k-meshes have 32 to 75 points.", "The magnons are from linear spin-wave theory without anisotropy.", "Without a U, this fit gave KCuF₃ five times its measured temperature, so with spins on Cu its temperatures may be far too high.", "The Curie–Weiss temperature is much rougher than an ordering temperature, and can have the wrong sign where couplings compete.", "A coupling's neighbours are the number of such pairs that an atom of its first site has, on average.", "With a U the couplings and magnons may still be too strong. Classical spins order too low, which can hide that in the temperature.", "The remaining notes are on the crystal's structure and ground state.", "In our tests on ten oxides and oxychlorides of divalent Cu, the gap in r²SCAN with a U missed measured ones by 0.4 eV on average, and was from 1.0 too narrow to 0.4 too wide.", "r²SCAN+U can choose the wrong magnetic order, or give one to a crystal that really has none.", "Where Cu is beyond divalent, the gap and the moments can be false: r²SCAN with a U gave both to LaCuO₃, whose films are paramagnetic metals (Wang et al., arXiv:2504.07369, 2025)."], "values": {"neel_temperature_K": 35, "mean_field_temperature_K": 57, "curie_weiss_temperature_K": -38, "model_keeps_the_order": true, "magnon_bandwidth_meV": 39, "fastest_magnon_speed_km_per_s": 2.6, "slowest_magnon_speed_km_per_s": 1.2, "mean_spins_with_what_they_induce_μB": {"Cu": 1.0, "Co": 3.0}, "chief_couplings": [{"pair": "Co–Co", "distance_Å": 3.08, "neighbours": 1, "spins": "opposed", "J_meV": -0.85}, {"pair": "Co–Co", "distance_Å": 4.37, "neighbours": 1, "spins": "opposed", "J_meV": -0.08}, {"pair": "Co–Co", "distance_Å": 4.68, "neighbours": 1, "spins": "parallel", "J_meV": -0.03}, {"pair": "Co–Co", "distance_Å": 5.04, "neighbours": 2, "spins": "parallel", "J_meV": -0.39}, {"pair": "Co–Co", "distance_Å": 5.32, "neighbours": 1, "spins": "opposed", "J_meV": -0.64}, {"pair": "Co–Co", "distance_Å": 5.63, "neighbours": 1, "spins": "parallel", "J_meV": -0.13}, {"pair": "Co–Co", "distance_Å": 5.83, "neighbours": 2, "spins": "parallel", "J_meV": -0.07}, {"pair": "Co–Co", "distance_Å": 6.67, "neighbours": 2, "spins": "opposed", "J_meV": -0.5}, {"pair": "Co–Co", "distance_Å": 6.82, "neighbours": 1, "spins": "parallel", "J_meV": -0.04}, {"pair": "Cu–Co", "distance_Å": 3.41, "neighbours": 2, "spins": "opposed", "J_meV": -2.61}, {"pair": "Cu–Co", "distance_Å": 3.67, "neighbours": 2, "spins": "opposed", "J_meV": -5.26}, {"pair": "Cu–Co", "distance_Å": 4.11, "neighbours": 2, "spins": "opposed", "J_meV": -0.03}, {"pair": "Cu–Co", "distance_Å": 4.55, "neighbours": 2, "spins": "parallel", "J_meV": 0.13}, {"pair": "Cu–Co", "distance_Å": 5.49, "neighbours": 2, "spins": "parallel", "J_meV": 0.09}, {"pair": "Cu–Co", "distance_Å": 6.21, "neighbours": 2, "spins": "opposed", "J_meV": -2.12}, {"pair": "Cu–Co", "distance_Å": 6.45, "neighbours": 2, "spins": "parallel", "J_meV": -0.07}, {"pair": "Cu–Co", "distance_Å": 6.79, "neighbours": 2, "spins": "parallel", "J_meV": -0.02}, {"pair": "Cu–Cu", "distance_Å": 5.04, "neighbours": 2, "spins": "parallel", "J_meV": 0.09}, {"pair": "Cu–Cu", "distance_Å": 5.32, "neighbours": 2, "spins": "parallel", "J_meV": -0.32}, {"pair": "Cu–Cu", "distance_Å": 5.83, "neighbours": 2, "spins": "parallel", "J_meV": -0.06}]}, "structure": {"cell": {"a": 5.043, "b": 5.323, "c": 6.671, "alpha": 70.57, "beta": 86.41, "gamma": 68.32}, "sites": [["Cu", "1a", 0, 0, 0], ["Co", "2i", 0.2775, 0.2357, 0.3227], ["As", "2i", 0.3653, 0.3583, 0.7839], ["O", "2i", 0.1401, 0.6919, 0.6605], ["O", "2i", 0.2341, 0.2061, 0.0146], ["O", "2i", 0.3111, 0.6317, 0.1635], ["O", "2i", 0.4042, 0.1527, 0.6281]], "relaxed_in": "r²SCAN+U (U = 3 eV on Cu and 2.3 eV on Co)", "starting_structure": "a calculated one from the Open Quantum Materials Database"}, "ground_state": {"method": "r²SCAN+U", "program": "dft", "energy_above_hull_meV_per_atom": 0, "magnetic_order": "antiferromagnetic"}, "notes_on_the_results": {"notes": ["They are fitted to E = −Σ J e·e over pairs of unit vectors, so a positive J favours parallel spins. There are 26 couplings, out to 7.0 Å, which take in those of longer bonds. Of the couplings, 6 are too small to tell from none, and taken as none. The fit has no separate term for 2 bonds within that reach. The fit misses the energies by 0.02 meV per spin, where those energies span 15 meV per spin.", "All of one atom's couplings add up to: Cu +19.7, Co +11.6 meV. In such a sum each counts as positive where it favours this order. In the model, parallel spins lie 15 meV per spin above this order, with the structure held.", "In the model this order is stable against every small turn, so no spiral, canting or other order lies lower.", "With the same couplings, quantum spins that all had one S would have mean-field and Curie–Weiss temperatures (S + 1)/S times as large as these classical ones. But the model's moments differ in size, and if the real spins do too, no such factor holds."]}, "run_times": {"this_property": ["r²SCAN+U single point, 44 runs (26 atoms, spin-polarised): from 13 s to 52 s (both of those: 36 k-points) on 16 vCPUs (AMD EPYC), summing to 18 min.", "r²SCAN+U single point, 3 runs (13 atoms, 75 k-points, spin-polarised): 30 to 49 s each on 4 vCPUs (AMD EPYC), summing to 1.9 min.", "UppASD, classical Heisenberg Monte Carlo temperature scan with the model's ground state and spin waves (6 spins and 62 couplings per cell, supercells of some thousands of spins): 46 s on 16 vCPUs (AMD EPYC).", "Together these used 5.2 vCPU-hours."]}}